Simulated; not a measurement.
{"formula": "MnNi3Cu", "space_group": "C2", "property": "a calculation that gave no result", "of": {"calculation": "magnetocrystalline anisotropy", "settings": {"functional": "r2SCAN", "self-consistent": false}}, "method": {"name": "magnetocrystalline anisotropy, for the crystal as relaxed in r²SCAN", "program": "dft"}, "notes": ["The remaining notes are on the crystal's structure and ground state.", "r²SCAN can give a metal moments that are too large, or that the real one lacks, and can choose the wrong order."], "structure": {"cell": {"a": 11.174, "b": 4.353, "c": 4.829, "beta": 104.82}, "sites": [["Mn", "4c", 0.1047, 0, 0.2181], ["Ni", "4c", 0.105, 0.1593, 0.7115], ["Ni", "4c", 0.201, 0.4985, 0.3969], ["Ni", "4c", 0.2004, 0.6604, 0.9006], ["Cu", "2a", 0, 0.4955, 0], ["Cu", "2b", 0, 0.6413, 0.5]], "relaxed_in": "r²SCAN", "starting_structure": "a calculated one from the Alexandria database"}, "ground_state": {"method": "r²SCAN", "program": "dft", "energy_above_hull_meV_per_atom": 119, "magnetic_order": "ferromagnetic"}, "notes_on_the_results": {"notes": ["The anisotropy is not settled, since the spins' response to spin–orbit coupling comes out unstable. An unstable response may be the method's fault, or the calculated collinear order may be no minimum."]}, "run_times": {"this_calculation": ["r²SCAN single point with force-theorem magnetic anisotropy, stopped by an error, 3 runs (10 atoms, 360 k-points, spin-polarised): 2.2 to 5.7 min each on 16 vCPUs (Intel Xeon), summing to 12 min."]}}